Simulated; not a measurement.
{"formula": "Sc6RhBi2", "space_group": "P-62m", "property": "plasma frequency and Fermi velocity", "method": {"name": "r²SCAN", "program": "The DFT code and BoltzTraP2 26.3.1", "known_error": "In our tests on 28 metals, its plasma frequencies missed the measured ones by 13% in the median and were mostly too high, most of all in the magnets Fe and FeSn, at 1.7 and 2.6 times the measured."}, "notes": ["BoltzTraP2 interpolated the bands from 108 irreducible k-points. The sums over the Fermi surface are at 300 K, without spin–orbit coupling. The plasma frequency is Drude's, unscreened. All electrons are taken to have one mean free path λ, which isn't calculated. Correlations that make electrons heavier are left out.", "These are the figures of the magnetic order that is given, and can change much with that order."], "caution": "The crystal's structure or ground state is in some doubt; see the notes after the results.", "structure": {"cell": {"a": 7.816, "c": 3.955}, "sites": [["Sc", "3f", 0.39, 0, 0], ["Sc", "3g", 0.7646, 0, 0.5], ["Rh", "1a", 0, 0, 0], ["Bi", "2d", "1/3", "2/3", 0.5]], "relaxed_in": "r²SCAN", "starting_structure": "a calculated one from the Open Quantum Materials Database"}, "values": {"plasma_frequency_eV": 1.91, "rms_fermi_velocity_1e5_m_per_s": 2.45, "resistivity_times_mean_free_path_1e-16_ohm_m2": 35.0, "lowest_plasma_frequency_eV": 1.37, "highest_plasma_frequency_eV": 2.69, "resistivity_times_mean_free_path_along_best_axis_1e-16_ohm_m2": 18.4, "resistivity_times_mean_free_path_along_worst_axis_1e-16_ohm_m2": 63.8, "spin_polarisation_of_current_percent": 53}, "ground_state": {"method": "r²SCAN", "program": "dft", "energy_above_hull_meV_per_atom": 10, "magnetic_order": "ferromagnetic"}, "notes_on_the_results": {"notes": ["The plasma frequency is 1.37 eV in the ab plane and 2.69 along c, with a root mean square of 1.91.", "The resistivity times λ is 63.8 × 10⁻¹⁶ Ω m² in the ab plane and 18.4 along c, with a harmonic mean of 35.0.", "The mean plasma frequency is 1.68 eV for the majority spin and 0.93 eV for the minority spin, which add in squares. In these sums the two spins have 0.31 and 0.23 states per eV and atom, with root-mean-square velocities of 2.83 and 1.81 × 10⁵ m/s. With one relaxation time, the current's spin polarisation is 53%, in favour of the majority spin.", "The remaining notes are on the crystal's structure and ground state.", "DFT often gives a metal weak moments that the real one lacks, so this one's may not be real."]}, "run_times": {"this_property": ["r²SCAN single point with band energies, 3 runs (9 atoms, 637 k-points, spin-polarised): from 26 s (bands at 49 k-points) to 63 s (bands at 320 k-points) on 16 vCPUs (AMD EPYC), summing to 2.1 min.", "BoltzTraP2, band interpolation and Boltzmann transport, 2 runs (9 atoms, 14 bands): 4 s (49 irreducible k-points) and 4 s (108 irreducible k-points) on 4 vCPUs (AMD EPYC).", "Together these used 34 vCPU-minutes."]}}